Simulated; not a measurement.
{"formula": "CuBr2", "space_group": "C2/m", "property": "lattice thermal conductivity", "of": {"temperature_K": 300}, "method": {"name": "the phonons' Boltzmann equation with three-phonon, four-phonon and isotope scattering but none by spins, and wave-like tunnelling between branches, on forces from r²SCAN+rVV10", "program": "The DFT code, phono3py 4.13 and FourPhonon 1.3, with our own scripts for the force constants", "known_error": "In our test of r²SCAN+rVV10 near 300 K on 14 crystals of layers or chains, and none of molecules, it was typically a factor of 1.4 from the measured value, and mostly too high. None of those was a metal or a magnet, or held hydrogen."}, "notes": ["The conductivity is a mean over directions, for the perfect lattice as it is at 0 K, whether or not that survives to this temperature.", "Across weak bonds the value is the least sure: in three layered crystals, other random supercells moved it by 11 to 24%, and the ratio of the best direction to the worst by up to 37%.", "The strongest bonds set the cubic forces' share, which says little of a loosely held atom.", "The carriers' medians are weighted by the heat that each mode carries, and that of the free path needn't be the product of the other two. These medians follow whichever modes still carry the heat, so more scattering can raise them.", "The carriers' speed along a direction is only its part that way, and the figures that name no direction are of the mean.", "Branches are counted from the lowest at each wavevector.", "The phonons' mesh has 5,566 wavevectors, and a listed mode's share of the heat is that of all its equivalent wavevectors together. The modes nearest Γ also stand for the longer waves that the mesh misses, so their shares, and those of the lowest frequencies, depend on the mesh. The four-phonon rates are sampled at random, so the lifetime and share of a mode that is scattered mostly that way can be far off.", "Tunnelling between branches is in the conductivity, and is left out of the shares of the heat and of the medians.", "The heat capacity and the diffusivity too are the vibrations' alone.", "Wavevectors q are in the reciprocal axes of the conventional cell.", "The remaining notes are on the crystal's structure and ground state.", "Without a U, the gap in r²SCAN+rVV10 of a compound with moments on an open d shell can be several times too narrow.", "r²SCAN+rVV10 can choose the wrong magnetic order, or give one to a crystal that really has none."], "caution": "Some of these results are doubtful; see the notes after them.", "values": {"conductivity_W_per_m_K": 2.9, "conductivity_by_axis_W_per_m_K": {"a": 0.98, "b": 7.1, "c": 0.56}, "principal_conductivities_W_per_m_K": [0.5, 0.99, 7.1], "isotopically_pure_conductivity_W_per_m_K": 2.9, "conductivity_in_100_nm_grains_W_per_m_K": 2.2, "conductivity_by_axis_within_one_100_nm_grain_W_per_m_K": {"a": 0.8, "b": 5.3, "c": 0.42}, "frequency_below_which_heat_is_carried_in_100_nm_grains_cm-1": {"50%": 60, "90%": 102}, "percent_of_heat_by_the_lowest_three_branches_in_100_nm_grains": 57, "lattice_thermal_diffusivity_mm2_per_s": 1.8, "isochoric_heat_capacity_MJ_per_m3_K": 1.59, "heat_carriers": {"median_free_path_nm": 17, "median_speed_km_per_s": 2.4, "median_lifetime_ps": 7.1, "percent_of_heat_capacity_that_carries_half_the_heat": 2.3}, "heat_carriers_along_the_best_direction": {"median_speed_km_per_s": 2.8, "median_lifetime_ps": 6.4, "percent_of_heat_capacity_that_carries_half_the_heat": 1.7}, "heat_carriers_along_the_worst_direction": {"median_speed_km_per_s": 0.93, "median_lifetime_ps": 17, "percent_of_heat_capacity_that_carries_half_the_heat": 0.29}, "frequency_below_which_heat_is_carried_cm-1": {"50%": 43, "90%": 99}, "percent_of_heat_by_frequency_cm-1": {"0 to 20": 12, "20 to 40": 32, "40 to 60": 15, "60 to 80": 13, "80 to 100": 18, "100 to 120": 6, "over 120": 3}, "percent_of_heat_by_branch": {"1": 12, "2": 18, "3": 36, "4": 20, "5": 12, "6": 2, "7 to 9": 1}, "modes_that_carry_the_most_heat": [{"branch": 3, "at": "q = (0, 1/23, 0)", "equivalent_wavevectors": 2, "frequency_cm-1": 19, "speed_km_per_s": 4.6, "lifetime_ps": 140, "percent_of_heat": 3.6}, {"branch": 3, "at": "q = (0, 1/23, 1/11)", "equivalent_wavevectors": 4, "frequency_cm-1": 21, "speed_km_per_s": 4.3, "lifetime_ps": 67, "percent_of_heat": 2.8}, {"branch": 3, "at": "q = (1/11, 1/23, 0)", "equivalent_wavevectors": 4, "frequency_cm-1": 21, "speed_km_per_s": 4.2, "lifetime_ps": 45, "percent_of_heat": 1.8}, {"branch": 3, "at": "q = (1/11, 1/23, −1/11)", "equivalent_wavevectors": 4, "frequency_cm-1": 21, "speed_km_per_s": 4.2, "lifetime_ps": 43, "percent_of_heat": 1.8}, {"branch": 3, "at": "q = (0, 2/23, 1/11)", "equivalent_wavevectors": 4, "frequency_cm-1": 39, "speed_km_per_s": 4.4, "lifetime_ps": 37, "percent_of_heat": 1.3}, {"branch": 3, "at": "q = (1/11, 2/23, 0)", "equivalent_wavevectors": 4, "frequency_cm-1": 39, "speed_km_per_s": 4.3, "lifetime_ps": 34, "percent_of_heat": 1.2}, {"branch": 3, "at": "q = (1/11, 2/23, −1/11)", "equivalent_wavevectors": 4, "frequency_cm-1": 39, "speed_km_per_s": 4.3, "lifetime_ps": 32, "percent_of_heat": 1.1}, {"branch": 3, "at": "q = (0, 2/23, 0)", "equivalent_wavevectors": 2, "frequency_cm-1": 38, "speed_km_per_s": 4.5, "lifetime_ps": 50, "percent_of_heat": 0.9}], "heat_capacity_weighted_anharmonic_linewidth_percent_of_frequency": 7.4, "that_linewidth_without_four_phonon_scattering_percent": 2.3, "cubic_forces_at_classical_thermal_displacements_percent_of_harmonic": 23, "four_phonon_percent_of_heat_carrying_phonons_scattering": 26, "tunnelling_percent_of_conductivity": 3}, "structure": {"cell": {"a": 7.095, "b": 3.475, "c": 6.984, "beta": 119.11}, "sites": [["Cu", "2a", 0, 0, 0], ["Br", "4i", 0.2694, 0, 0.7595]], "relaxed_in": "r²SCAN+rVV10", "starting_structure": "a measured one from the Crystallography Open Database"}, "ground_state": {"method": "r²SCAN+rVV10", "program": "dft", "energy_above_hull_meV_per_atom": 0, "magnetic_order": "antiferromagnetic"}, "notes_on_the_results": {"notes": ["The force constants were fitted to the forces in 76 randomly displaced supercells, without the long-range forces of Born charges, which couldn't be calculated.", "The direction of the lowest principal value lies 10° from the normal to a and b.", "The forces are those of the antiferromagnetic state that was calculated, at 0 K. Its spins then have less symmetry than the crystal, so the fit averages the force constants over their domains, and misses the harmonic forces by 1.7%. Heat that the spins carry is left out, and so is their scattering of phonons. That scattering would lower the lattice's part, above all where the spins are disordered. In our test at 300 K, MnF₂, MnO and MnTe, and NiO and Fe₂O₃ with a U, came out at 0.7 to 1.4 times their measured conductivities, but Cr₂O₃ at 3.4 times.", "The conductivity would be 74% higher without four-phonon scattering, and 4% lower in the relaxation-time approximation. The rise without four-phonon scattering is more than those collisions' share suggests, partly since it rests on modes with little other scattering, which are sampled coarsely.", "Our own correction for the longest sound waves, which phono3py's mesh samples poorly, gives 6% of the conductivity.", "The grains' walls are taken to scatter every phonon. The conductivity in grains includes 0.07 W/(m K) of tunnelling, which was calculated again with the walls' scattering added to the modes' widths. The values by axis within one grain include tunnelling.", "By the fitted force constants, the lowest optical mode at Γ is 64 cm⁻¹, moving the atoms mostly along a, with 100% of its kinetic energy on Br; and the lowest mode of the waves that double the cell, at q = (0, 0, 1/2), is 19 cm⁻¹, moving the atoms mostly along b, with 71% of its kinetic energy on Br and 29% on Cu. Under 40 cm⁻¹ the fit can be off by tens of cm⁻¹, and can hide a weak instability. A mode can be low because its atoms are heavy, so these shares needn't show which atom is held most loosely.", "At 300 K its phonons are strongly damped. Heat then also shifts their frequencies, which is left out, and can change the value by a third or more.", "A separate calculation of its harmonic spectrum, by frozen waves, found no imaginary mode at its own wavevectors.", "The remaining notes are on the crystal's structure and ground state.", "Learned potentials relaxed some other structures of this formula and put them higher, and DFT didn't calculate them, so one may still be lower.", "A non-collinear magnetic order, of which none was calculated, is likely to be lower.", "In its magnetic order, a distortion strains the crystal by up to 0.2% and shifts atoms by up to 0.01 Å, which is averaged out in the structure that is given."]}, "run_times": {"this_property": ["Drawing of randomly displaced supercells: 1 s on 4 vCPUs (AMD EPYC).", "r²SCAN+rVV10 single point, 80 runs (spin-polarised): from 10 s (36 atoms, 6 k-points) to 2.0 min (60 atoms, 2×2×2 k-mesh) on 16 vCPUs, summing to 31 min.", "PBEsol+U single point, 2 runs (12 atoms, 36 k-points, spin-polarised): 14 s each on 4 vCPUs (AMD EPYC).", "PBEsol+U single point (3 atoms, 3,192 k-points): 15 s on 16 vCPUs (AMD EPYC).", "PBEsol+U search for the lowest filling of the orbitals (12 atoms, 12 k-points, spin-polarised, light settings): 10 s on 4 vCPUs (AMD EPYC).", "PBEsol+U relaxation, 4 runs (12 atoms): from 20 s (140 k-points, 7 steps) to 51 s (72 k-points, spin-polarised, 18 steps) on 16 vCPUs (AMD EPYC), summing to 2.4 min.", "PBEsol+U single point with band energies (3 atoms, 3,192 k-points, bands at 1,588 k-points): 20 s on 16 vCPUs (AMD EPYC).", "phono3py and FourPhonon, phonon Boltzmann transport with three-phonon scattering and randomly sampled four-phonon processes, after a fit of force constants to given forces (3 atoms, 5,566 three-phonon q-points): 9.4 min on 16 vCPUs (AMD EPYC).", "Together these used 12 vCPU-hours."]}}